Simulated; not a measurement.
{"material": "amorphous Si₇₈Al₂₂ oxynitride with 70% N", "family": "silicate glasses and oxynitrides", "design": {"base": "Si", "second": "Al", "second_percent": 22, "third": null, "third_percent": 0, "fourth": null, "fourth_percent": 0, "nitrogen": 70}, "nominal_atomic_percent": {"Al": 9.17, "N": 40.83, "O": 17.5, "Si": 32.5}, "method": "One cell of this glass, which learned potentials quenched from the melt and DFT then relaxed. One cell's values scatter about the glass's. Springs kept the hot anions from pairing. So fast a quench leaves more disorder than a real glass has, and the composition may really crystallise or unmix. VASP then calculated the cells in r²SCAN+rVV10 at one k-point, without spin. A cell counts as relaxed if no force is over 0.15 eV/Å. A learned potential proposes how the ions follow a strain or a field, and directions in which it slides are pinned. That can leave one cell's modulus a fifth too high. The moduli are Voigt's averages, an upper bound. Neighbours are counted within 1.32 times the cation's usual distance to its three nearest anions, and their means are over the cations. The mean bond length averages each kind of bond's median. The formation energy is from the elements' crystals and molecules, whose runs had their own cutoff and k-meshes, with no correction. The electrons' responses are plain r²SCAN's. The spectrum is of independent electrons on a finer mesh, with the empty bands raised by HSE06's shift. Tauc's line is fitted where α is 30,000 to 200,000 per cm, and no gap is given where it ends well below the cells' lowest transitions. The index is at 633 nm, from ε∞ in a finite field, with that spectrum's dispersion.", "check_against_measurements": {"summary": "Against measurements on dense films and bulk glasses of oxides and oxynitrides, this method's mean error, and its root-mean-square error in a change, were: density 1% low and 5% (45 cases); Young's modulus 18% low and 21% (29 cases); index 1% high and 3% (34 cases); dielectric constant κ 3% low and 37% (76 cases); Tauc gap 13% low and 23% (31 cases, and 1 with no value). Over amorphous materials of all sorts, they were 1% high and 2% for 50 bond lengths, and 1% high and 13% for 53 coordination numbers. No formation energy or thermal conductivity was compared.", "properties": {"density": {"bar": "met", "least_change_taken_as_resolved": "12%"}, "Young's modulus": {"bar": "missed, with an error in a change of 21% (23% among films), against a bar of 11% and 64% for predicting no change", "least_change_taken_as_resolved": "26%"}, "refractive index": {"bar": "missed, with an error in a change of 4.1% among films, against a bar of 3.5% and 19% for predicting no change", "least_change_taken_as_resolved": "7%"}, "dielectric constant κ": {"bar": "missed, with an error in a change of 37% (45% among films), against a bar of 15% and 90% for predicting no change", "least_change_taken_as_resolved": "45%"}, "Tauc gap": {"bar": "missed, with an error in a change of 23%, against a bar of 9% and 39% for predicting no change", "least_change_taken_as_resolved": "26%"}, "mean bond length": {"bar": "missed, with an error in a change of 2.7% among films, against a bar of 2% and 22% for predicting no change", "least_change_taken_as_resolved": "4%"}, "mean coordination number": {"bar": "missed, with an error in a change of 13% (15% among films), against a bar of 10% and 69% for predicting no change", "least_change_taken_as_resolved": "17%"}}}, "atoms_in_the_cell": {"Al": 9, "N": 41, "O": 18, "Si": 33}, "density_g_per_cm3": 2.808, "youngs_modulus_gpa": 178.001, "mean_coordination": 3.929, "mean_bond_length_angstrom": 1.731, "formation_energy_ev_per_atom": -1.636, "bulk_modulus_gpa": 125.799, "shear_modulus_gpa": 70.402, "failures": [], "structure_from_the_learned_potential": {"cubic_cell_side_angstrom": 10.644, "positions_angstrom": {"Al": [[8.981, 9.712, 0.738], [2.401, 6.778, 4.878], [8.697, 2.526, 3.775], [5.659, 5.843, 10.24], [1.568, 6.497, 2.063], [7.298, 8.172, 5.055], [9.294, 1.344, 9.074], [7.955, 5.1, 5.248], [2.448, 2.825, 7.987]], "N": [[8.83, 6.792, 5.358], [8.742, 4.07, 6.492], [4.492, 9.567, 1.509], [6.312, 0.471, 1.187], [4.433, 4.609, 0.055], [7.667, 7.308, 7.767], [2.19, 3.498, 3.648], [9.042, 6.63, 2.569], [6.213, 8.883, 9.76], [3.887, 5.73, 4.214], [10.216, 2.351, 4.768], [6.575, 7.124, 3.658], [6.698, 3.039, 0.564], [4.042, 1.912, 1.002], [2.435, 5.905, 9.332], [8.041, 9.793, 5.539], [3.515, 8.433, 9.933], [3.711, 4.278, 7.423], [4.743, 3.136, 5.084], [5.58, 7.702, 5.895], [5.698, 0.693, 6.141], [2.332, 3.027, 9.784], [2.144, 0.034, 0.381], [1.149, 2.06, 1.374], [2.949, 6.935, 6.689], [1.909, 10.558, 3.113], [1.852, 4.899, 1.202], [5.014, 6.731, 8.478], [8.583, 3.034, 9.151], [10.298, 5.827, 7.849], [1.919, 7.856, 0.987], [0.534, 2.777, 7.371], [10.002, 8.563, 7.114], [7.548, 8.819, 1.571], [8.555, 1.428, 7.101], [3.176, 8.561, 4.781], [9.097, 8.763, 9.767], [4.293, 9.401, 7.488], [6.149, 5.325, 6.001], [10.501, 4.098, 2.89], [0.956, 6.693, 3.756]], "O": [[3.142, 0.41, 5.591], [4.868, 3.786, 2.6], [7.27, 1.767, 4.703], [8.489, 0.725, 10.572], [8.826, 4.581, 0.835], [7.056, 5.149, 9.463], [6.309, 3.114, 7.402], [4.93, 0.938, 3.46], [8.488, 1.834, 2.24], [6.492, 6.458, 1.025], [0.665, 4.721, 5.62], [1.037, 8.313, 9.086], [10.505, 0.123, 8.813], [3.545, 1.453, 7.849], [10.102, 8.803, 4.306], [10.333, 10.203, 1.616], [8.086, 4.287, 3.619], [0.063, 0.153, 6.031]], "Si": [[1.068, 0.356, 1.766], [9.756, 9.516, 5.731], [10.41, 4.403, 7.014], [1.297, 3.568, 2.093], [0.626, 3.656, 4.398], [6.189, 6.659, 7.191], [9.129, 4.917, 2.38], [3.927, 8.261, 6.261], [2.661, 10.08, 4.397], [5.136, 3.903, 6.57], [2.094, 7.474, 9.943], [3.0, 9.232, 0.716], [10.292, 1.707, 6.333], [7.94, 3.075, 7.573], [7.41, 0.617, 6.04], [5.537, 1.691, 4.737], [7.513, 1.593, 1.001], [7.392, 7.22, 2.136], [2.739, 4.578, 10.407], [10.403, 9.16, 8.675], [5.035, 3.351, 1.011], [3.394, 5.877, 7.913], [9.386, 6.952, 7.085], [4.766, 0.623, 1.856], [3.825, 4.026, 3.844], [4.745, 8.513, 8.884], [2.475, 1.745, 0.267], [6.135, 9.464, 0.856], [7.82, 4.017, 10.309], [7.672, 8.265, 9.154], [5.379, 6.421, 4.627], [9.998, 7.197, 3.966], [4.166, 0.365, 6.886]]}}, "structure_relaxed_by_dft": {"cubic_cell_side_angstrom": 10.632, "positions_angstrom": {"Al": [[8.98, 9.695, 0.737], [2.407, 6.767, 4.864], [8.693, 2.526, 3.764], [5.656, 5.832, 10.212], [1.544, 6.484, 2.058], [7.287, 8.174, 5.021], [9.256, 1.315, 9.068], [7.944, 5.091, 5.254], [2.442, 2.827, 7.976]], "N": [[8.81, 6.787, 5.351], [8.728, 4.068, 6.503], [4.481, 9.554, 1.519], [6.3, 0.469, 1.214], [4.425, 4.609, 0.051], [7.662, 7.289, 7.769], [2.185, 3.494, 3.64], [9.037, 6.628, 2.566], [6.213, 8.897, 9.746], [3.883, 5.723, 4.194], [10.193, 2.35, 4.777], [6.562, 7.125, 3.633], [6.684, 3.028, 0.555], [4.036, 1.908, 0.996], [2.423, 5.899, 9.315], [8.031, 9.78, 5.532], [3.526, 8.405, 9.938], [3.701, 4.274, 7.411], [4.739, 3.134, 5.081], [5.583, 7.698, 5.874], [5.692, 0.696, 6.145], [2.326, 3.028, 9.772], [2.144, 0.034, 0.376], [1.135, 2.059, 1.359], [2.952, 6.927, 6.668], [1.946, 10.568, 3.088], [1.843, 4.891, 1.2], [5.01, 6.721, 8.465], [8.585, 3.016, 9.153], [10.295, 5.823, 7.843], [1.9, 7.844, 0.986], [0.549, 2.786, 7.355], [9.993, 8.553, 7.105], [7.549, 8.81, 1.561], [8.543, 1.422, 7.107], [3.174, 8.553, 4.762], [9.106, 8.734, 9.761], [4.283, 9.387, 7.482], [6.137, 5.315, 5.99], [10.479, 4.081, 2.89], [0.953, 6.675, 3.758]], "O": [[3.138, 0.416, 5.589], [4.871, 3.775, 2.596], [7.266, 1.764, 4.694], [8.456, 0.696, 10.558], [8.808, 4.581, 0.84], [7.056, 5.137, 9.443], [6.298, 3.11, 7.415], [4.919, 0.925, 3.472], [8.487, 1.841, 2.228], [6.485, 6.468, 0.999], [0.651, 4.723, 5.606], [1.062, 8.317, 9.058], [10.492, 0.128, 8.799], [3.538, 1.452, 7.853], [10.095, 8.795, 4.305], [10.319, 10.193, 1.629], [8.07, 4.288, 3.625], [0.073, 0.153, 6.025]], "Si": [[1.068, 0.359, 1.755], [9.747, 9.51, 5.728], [10.399, 4.399, 7.008], [1.287, 3.562, 2.085], [0.625, 3.642, 4.398], [6.185, 6.652, 7.177], [9.117, 4.914, 2.383], [3.928, 8.255, 6.244], [2.665, 10.076, 4.386], [5.13, 3.899, 6.568], [2.092, 7.463, 9.931], [2.992, 9.214, 0.721], [10.293, 1.704, 6.336], [7.931, 3.071, 7.582], [7.403, 0.615, 6.034], [5.529, 1.688, 4.739], [7.498, 1.584, 1.005], [7.386, 7.216, 2.121], [2.731, 4.575, 10.394], [10.4, 9.149, 8.664], [5.026, 3.348, 1.001], [3.38, 5.873, 7.897], [9.373, 6.944, 7.083], [4.744, 0.621, 1.866], [3.824, 4.02, 3.837], [4.745, 8.501, 8.879], [2.47, 1.746, 0.26], [6.126, 9.456, 0.864], [7.816, 4.005, 10.298], [7.672, 8.248, 9.157], [5.376, 6.414, 4.606], [9.989, 7.191, 3.968], [4.161, 0.364, 6.889]]}}, "run_times": ["melt and quench on the learned potential PET-MAD-S 1.6, 3 runs (101 atoms): 3,283 to 3,354 s each on 4 vCPUs (Intel Xeon).", "r²SCAN+rVV10 relaxation in VASP, 6 runs (98 to 103 atoms): 198 to 325 s each on 16 vCPUs (AMD EPYC, Intel Xeon).", "r²SCAN response to a field in VASP, 4 runs (98 to 103 atoms): 687 to 1,280 s each on 16 vCPUs (AMD EPYC).", "r²SCAN+rVV10 force constants in VASP, 4 runs (98 to 103 atoms): 409 to 891 s each on 16 vCPUs (AMD EPYC, Intel Xeon).", "r²SCAN+rVV10 elastic constants in VASP, 6 runs (98 to 103 atoms): 616 to 772 s each on 16 vCPUs (AMD EPYC).", "HSE06 levels in VASP, 4 runs (98 to 103 atoms): 83 to 149 s each on 16 vCPUs (AMD EPYC, Intel Xeon).", "r²SCAN optical spectrum in VASP, 4 runs (98 to 103 atoms): 250 to 396 s each on 16 vCPUs (AMD EPYC, Intel Xeon).", "melt and quench on the learned potential PET-MAD-S 1.6 (with VASP's single points, to correct its pressure), 3 runs (98 to 103 atoms): 7,063 to 8,210 s each on 4 vCPUs (AMD EPYC)."]}